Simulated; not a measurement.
{"formula": "CdSb", "space_group": "Pbca", "property": "a U for most anions' p and metals' d shells, and the gap", "method": {"name": "ACBN0, starting from the crystal as relaxed in r²SCAN+rVV10", "program": "Octopus 16.4; Quantum ESPRESSO 7.5", "run_in": "PBEsol+U by ACBN0", "as_run": ["Octopus calculated a U, less its J, for each shell below, from its own orbitals and occupations by ACBN0, self-consistently in PBEsol, without spin or spin–orbit coupling and with no atom moved."], "by_quantity": ["band gap: PBEsol with ACBN0's U's; with no U on a p shell"], "in_general": "ACBN0 gives most anions' p shells and most metals' filled or filling d shells a U, from their Hartree–Fock energy, self-consistently in PBEsol without spin–orbit coupling. Its orbitals aren't orthogonalised, which can change gaps by 1 eV. A magnet starts from its ground state's order, and its orbitals' states aren't searched. On 67 crystals, four magnetic, our tests missed measured gaps by 0.5 eV on average, and by up to 2.4. Octopus calculates the U's and the bands, and Quantum ESPRESSO checks the gap with the same U's. Our own scripts read the gaps from them."}, "notes": ["Octopus calculated a U, less its J, for each shell below, from its own orbitals and occupations by ACBN0, self-consistently in PBEsol, without spin or spin–orbit coupling and with no atom moved.", "The band edges were sought on the k-mesh, and at the ground state's own edges and nearest valleys.", "No p shell gets a U in this crystal, so a gap between s and p bands stays about as narrow as in plain PBEsol."], "caution": "Some of these results are doubtful; see the notes after them.", "values": {"band_gap_by_ACBN0_in_eV": "0 (with no U on a p shell)", "mean_U_of_the_most_electronegative_anion's_p_shell_by_ACBN0_in_eV": null}, "structure": {"cell": {"a": 6.495, "b": 8.283, "c": 8.573}, "sites": [["Cd", "8c", 0.0457, 0.1207, 0.1334], ["Sb", "8c", 0.1398, 0.574, 0.8966]], "relaxed_in": "r²SCAN+rVV10", "starting_structure": "a measured one from the Crystallography Open Database"}, "notes_on_the_results": {"notes": ["Warning: the run was set up for an insulator, so the U's of this metallic state are not settled.", "Hubbard U: Cd 4d 15.01 and Sb 4d 18.28 eV. No other shell gets one. A state counts towards a U by its share on that shell, so the U is smaller, often by half, where the shell's band mixes with another.", "Band gap: those U's give none (Quantum ESPRESSO, which checks it, gives none). In plain PBEsol, on the same structure, there is no gap."], "on_the_method": {"caveats": ["Warning: the run was set up for an insulator, so the U's of this metallic state are not settled."]}}, "run_times": {"this_calculation": ["Octopus, PBEsol ACBN0 self-consistent DFT+U ground state with a second run without U (16 atoms, 16 k-points, 38×50×52 real-space grid): 2.5 h on 32 vCPUs (Intel Xeon)."]}}